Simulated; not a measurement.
{"formula": "Sb", "space_group": "R-3m", "property": "the elastic constants, and the bulk, shear and Young's moduli", "method": {"name": "small strains, starting from the crystal as relaxed in MS2", "program": "VASP 6.6.1", "run_in": "MS2", "as_run": ["VASP strained the relaxed crystal, in MS2."], "by_quantity": ["bulk modulus: MS2, Hill's mean"], "in_general": "The cell is strained slightly along each independent direction, its atoms are relaxed, and the elastic constants are read from the stresses, in the ground state's own method and magnetic order. The moduli are Hill's means for a dense polycrystal at 0 K. They say how a perfect crystal gives at first, and nothing of when it yields or breaks. Our DFT code, VASP or ABINIT gives the forces and stresses, and our own scripts fit the constants to them. Outside our DFT code they also relax the atoms, and they correct VASP's stress for its cutoff."}, "notes": ["VASP strained the relaxed crystal, in MS2."], "caution": "Some of these results are doubtful; see the notes after them.", "values": {"bulk_modulus_in_GPa": 48, "shear_modulus_in_GPa": 33, "Young's_modulus_in_GPa": 81}, "structure": {"cell": {"a": 4.338, "c": 11.025}, "sites": [["Sb", "6c", 0, 0, 0.2363]], "relaxed_in": "MS2", "starting_structure": "a measured one from the Crystallography Open Database"}, "notes_on_the_results": {"notes": ["Elastic constants in GPa (atoms relaxed under strains of about 1%, x along a and y in the plane of a and b): C₁₁ = 108, C₁₂ = 26.2, C₁₃ = 29.6, C₃₃ = 61.7, C₄₄ = 48.3, C₁₄ = −27.1.", "A polycrystal, by Hill's mean: bulk modulus 48.4 GPa, shear modulus 33.4 GPa, Young's modulus 81.4 GPa, Poisson's ratio 0.22. The crystal is so anisotropic that the mean is only a rough guide, since Reuss's and Voigt's bounds put the shear modulus between 26.4 and 40.3 GPa."]}, "run_times": {"this_calculation": ["The learned potential PET-OMat, finite-difference Hessian to precondition DFT's relaxation, 4 runs (2 atoms): 6 to 7 s each on 4 vCPUs (AMD EPYC), summing to 27 s.", "VASP, MS2 relaxation in a fixed cell for the elastic constants, 4 runs (2 atoms, 19×19×19 k-mesh, 3 steps): 11 to 18 min each on 32 vCPUs, summing to 57 min.", "Together these used 30 vCPU-hours."]}}